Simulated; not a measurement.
{"formula": "CaRuVO6", "space_group": "P-31c", "property": "relaxed structure and formation energy", "method": {"name": "r²SCAN", "program": "dft", "known_error": "On oxides and halides in our tests, it missed measured formation enthalpies by 0.07 eV per atom and volumes by 1% on average. Its competing phases and elements may have used any of our builds. Put on one zero, their energies agreed within 0.13 meV per atom in nine of ten, but about one magnetic run in fifty ended in another state."}, "notes": ["A learned potential took the relaxation's first steps, and DFT finished it. No distortion of lower symmetry was looked for, except any that an order of spins or orbitals brings, so the crystal may be unstable against one.", "The hull is built from a list of measured and predicted phases of these elements, in the same method. Most of those were relaxed by a learned potential and then loosely by DFT, which in a few left the potential's cell as it was.", "In our tests the cohesive energies of 22 transition metals missed by 0.4 eV per atom on average, and a compound carries its elements' errors in proportion.", "The formation energy is relative to fcc Ca, hcp Ru, bcc V and O₂ molecules.", "Our list of phases has no other structure of this formula, so none was compared.", "A non-collinear magnetic order, of which none was calculated, may be lower.", "Its gap is called direct or indirect in the zone of the magnetic cell, which is twice as large as the crystal's primitive cell and folds its bands.", "The calculation leaves out spin–orbit coupling, which is strong on Ru, and can change or remove the moments, and with them the order and any gap.", "r²SCAN can choose the wrong magnetic order, or give one to a crystal that really has none."], "caution": "Some of these results are doubtful; see the notes after them.", "structure": {"cell": {"a": 5.047, "c": 9.973}, "sites": [["Ca", "2b", 0, 0, 0], ["Ru", "2c", "1/3", "2/3", 0.25], ["V", "2d", "2/3", "1/3", 0.25], ["O", "12i", 0.0096, 0.3773, 0.6453]], "relaxed_in": "r²SCAN", "before_relaxation": {"source": "a calculated one from the Alexandria database", "space_group": "P-31c", "cell": {"a": 5.117, "c": 10.117}, "sites": [["Ca", "2b", 0, 0, 0], ["Ru", "2c", "1/3", "2/3", 0.25], ["V", "2d", "2/3", "1/3", 0.25], ["O", "12i", 0.0093, 0.3758, 0.6449]]}}, "values": {"formation_energy_eV_per_atom": -2.177, "energy_above_hull_meV_per_atom": 67, "cohesive_energy_eV_per_atom": 5.52, "band_gap_eV": 1.17, "gap_is_direct": false, "least_direct_gap_eV": 1.21, "density_g_per_cm3": 4.35, "volume_Å3_per_atom": 12.22, "magnetic_order": "antiferromagnetic", "kind_of_order_is_decided_in_this_method": true, "net_moment_μB_per_formula_unit": 0.0, "dimensions_of_bonding": 3, "is_polar": false, "nearest_neighbours_Å": {"V–O": 1.87, "Ru–O": 1.94, "Ca–O": 2.37}, "neighbours": {"Ca": "6 O at 2.37 Å [CaO₆ octahedron, angles 87 to 93°]", "Ru": "6 O at 1.94 Å [RuO₆ octahedron, angles 79 to 95°]", "V": "6 O at 1.87 Å [VO₆ octahedron, angles 82 to 95°]", "O": "1 V at 1.87 Å, 1 Ru at 1.94 Å (V–O–Ru 100°) and 1 Ca at 2.37 Å"}, "shortest_distances_of_other_pairs_Å": {"Ru–V": 2.91, "Ca–Ru": 3.84, "Ca–V": 3.84}, "lowest_mixture_of_other_formulas": [{"formula": "Ca2V2O7", "space_group": "P-1", "share_of_atoms": 0.611, "formation_energy_eV_per_atom": -3.016, "structure_is_from": "the Materials Project"}, {"formula": "Ru2O5", "space_group": "C2/c", "share_of_atoms": 0.389, "formation_energy_eV_per_atom": -1.031, "structure_is_from": "Alexandria"}], "energy_above_that_mixture_meV_per_atom": 67}, "notes_on_the_results": {"notes": ["Through its 6 O, Ca shares corners with 6 Ru and 6 V. Through its 6 O, Ru shares edges with 3 V, and corners with 6 Ca. Through its 6 O, V shares edges with 3 Ru, and corners with 6 Ca.", "Without a U, the gap in r²SCAN of a compound with moments on an open d shell can be several times too narrow."]}, "run_times": {"relaxation_and_ground_state": ["The learned potential PET-OMat, first guess at the structure, which DFT may not use (18 atoms): 8 s on 4 vCPUs (Intel Xeon).", "r²SCAN single point, 5 runs (18 atoms): from 10 s (108 k-points, light settings) to 23 s (108 k-points, spin-polarised, light settings) on 4 vCPUs (AMD EPYC), summing to 77 s.", "r²SCAN single point, 6 runs (spin-polarised): from 11 s (36 atoms, 48 k-points, light settings) to 44 s (36 atoms, 128 k-points) on 16 vCPUs (AMD EPYC), summing to 2.1 min.", "r²SCAN relaxation, 2 runs (spin-polarised, 5 steps): 11 s (18 atoms, 108 k-points) and 13 s (36 atoms, 24 k-points) on 16 vCPUs (AMD EPYC).", "r²SCAN single point with band energies, 2 runs (36 atoms, 128 k-points, spin-polarised): 43 s (bands at 34 k-points) and 52 s (bands at 46 k-points) on 16 vCPUs (AMD EPYC).", "Together these used 71 vCPU-minutes."]}}